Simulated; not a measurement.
{"formula": "CaFeP2O7", "space_group": "P-1", "property": "magnetic ordering temperature, exchange couplings and magnons", "method": {"name": "r²SCAN+U (U = 2.5 eV on Fe) fit to collinear orders' energies, with a classical Monte Carlo", "program": "The DFT code and UppASD 6.0.2", "known_error": "On oxides and fluorides with a U it was mostly too low, and came within a quarter of the measured ordering temperature for 7 of 9 in our first test but only 1 of 11 in a second, where it gave 0.1 to 2 times the measured one, and it was far too high for a ferromagnetic iodide."}, "notes": ["The couplings are from the energies of collinear orders, with the relaxed crystal held. 16 runs were made, in cells of up to 44 atoms. The k-meshes have 24 to 48 points.", "The magnons are from linear spin-wave theory without anisotropy.", "The Curie–Weiss temperature is much rougher than an ordering temperature, and can have the wrong sign where couplings compete.", "A coupling's neighbours are the number of such pairs that an atom of its first site has, on average.", "With the same couplings, quantum spins S would have mean-field and Curie–Weiss temperatures (S + 1)/S times as large as these classical ones.", "With a U the couplings and magnons may still be too strong. Classical spins order too low, which can hide that in the temperature.", "The remaining notes are on the crystal's structure and ground state.", "In our tests on oxides, the gap in r²SCAN with a U missed measured ones by 0.5 eV on average, and was about as often too wide as too narrow.", "r²SCAN+U can choose the wrong magnetic order, or give one to a crystal that really has none."], "values": {"neel_temperature_K": 7.3, "mean_field_temperature_K": 12, "curie_weiss_temperature_K": -3.6, "model_keeps_the_order": true, "magnon_bandwidth_meV": 2.0, "fastest_magnon_speed_km_per_s": 0.72, "slowest_magnon_speed_km_per_s": 0.32, "mean_spins_with_what_they_induce_μB": {"Fe": 4.0}, "chief_couplings": [{"pair": "Fe–Fe", "distance_Å": 3.34, "neighbours": 1, "spins": "parallel", "J_meV": 1.03}, {"pair": "Fe–Fe", "distance_Å": 5.18, "neighbours": 1, "spins": "opposed", "J_meV": -0.78}, {"pair": "Fe–Fe", "distance_Å": 5.34, "neighbours": 1, "spins": "opposed", "J_meV": -0.39}, {"pair": "Fe–Fe", "distance_Å": 6.5, "neighbours": 2, "spins": "opposed", "J_meV": -0.4}]}, "structure": {"cell": {"a": 6.505, "b": 6.561, "c": 6.508, "alpha": 87.37, "beta": 67.38, "gamma": 82.38}, "sites": [["Ca", "2i", 0.2363, 0.1187, 0.2945], ["Fe", "2i", 0.3962, 0.3545, 0.7244], ["P", "2i", 0.1361, 0.6252, 0.1779], ["P", "2i", 0.2705, 0.859, 0.7613], ["O", "2i", 0.1028, 0.3737, 0.6518], ["O", "2i", 0.1009, 0.7671, 0.9815], ["O", "2i", 0.1255, 0.9429, 0.637], ["O", "2i", 0.2422, 0.4137, 0.0759], ["O", "2i", 0.2919, 0.7293, 0.2503], ["O", "2i", 0.3812, 0.0227, 0.8266], ["O", "2i", 0.4527, 0.6822, 0.6406]], "relaxed_in": "r²SCAN+U (U = 2.5 eV on Fe)", "starting_structure": "a calculated one from the Materials Project"}, "ground_state": {"method": "r²SCAN+U", "program": "dft", "energy_above_hull_meV_per_atom": 0, "magnetic_order": "antiferromagnetic"}, "notes_on_the_results": {"notes": ["They are fitted to E = −Σ J e·e over pairs of unit vectors, so a positive J favours parallel spins. There are 7 couplings, out to 6.5 Å, which take in those of longer bonds. Of the couplings, 3 are too small to tell from none, and taken as none. The fit misses the energies by 0.02 meV per spin, where those energies span 3.0 meV per spin.", "All of one atom's couplings add up to: Fe +2.99 meV. In such a sum each counts as positive where it favours this order. In the model, parallel spins lie 2.0 meV per spin above this order, with the structure held.", "In the model this order is stable against every small turn, so no spiral, canting or other order lies lower."]}, "run_times": {"this_property": ["r²SCAN+U single point, 16 runs (spin-polarised): from 9 s (22 atoms, 48 k-points) to 38 s (44 atoms, 24 k-points) on 16 vCPUs, summing to 5.5 min.", "UppASD, classical Heisenberg Monte Carlo temperature scan with the model's ground state and spin waves (4 spins and 10 couplings per cell, supercells of some thousands of spins): 11 s on 16 vCPUs (Intel Xeon).", "Together these used 91 vCPU-minutes."]}}